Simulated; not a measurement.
{"formula": "C5H6BiCl4N", "space_group": "Cc", "property": "relaxed structure and formation energy", "method": {"name": "r²SCAN+rVV10", "program": "dft", "known_error": "On molecular and organic crystals with hydrogen in our tests, none with a Hubbard U, it put 14 formation energies 0.1 eV per atom below their measured enthalpies, and made volumes 5% too small, on average. Its competing phases and elements may have used any of our builds. Put on one zero, their energies agreed within 0.13 meV per atom in nine of ten, but about one magnetic run in fifty ended in another state."}, "notes": ["The values with spin–orbit coupling rest on a further run, with no atom moved. All the others leave it out. In our tests on four compounds of Pb, formation energies lay 0.12 eV per atom below measured enthalpies on average without the coupling, and 0.03 below with it.", "The hull is built from a list of measured and predicted phases of these elements, in the same method. Most of those were relaxed by a learned potential and then loosely by DFT, which in a few left the potential's cell as it was.", "Without spin–orbit coupling, which lowers free atoms of Tl, Pb, Bi and Po, the cohesive energy is too high.", "The formation energy leaves out zero-point energy, which matters with so much hydrogen, and in our tests those of compounds rich in N–H bonds lay 0.06 to 0.19 eV per atom below their measured enthalpies.", "An organic compound can lie far above the hull and still keep, since its bonds change only over high barriers.", "The groups are judged by their atoms' distances, and leave out bonds to metals.", "A label such as H1 counts that element's sites, in the structure's order.", "Our list of phases has no other structure of this formula, so none was compared.", "Without spin–orbit coupling, the gap in r²SCAN+rVV10 of a compound of Pb, Bi or Po can be far wider than the real one, as it is in PbTe and Bi₂Te₃.", "With spin–orbit coupling a gap in r²SCAN+rVV10 is usually too narrow, so it needn't be nearer the real one than the gap without."], "values": {"formation_energy_eV_per_atom": -0.445, "energy_above_hull_meV_per_atom": 131, "cohesive_energy_eV_per_atom": 4.28, "band_gap_eV": 3.25, "gap_is_direct": true, "least_direct_gap_eV": 3.25, "density_g_per_cm3": 2.79, "volume_Å3_per_atom": 15.11, "magnetic_order": "none", "formation_energy_with_spin_orbit_eV_per_atom": -0.421, "band_gap_with_spin_orbit_eV": 2.99, "least_direct_gap_with_spin_orbit_eV": 2.99, "covalent_groups_of_non_metals_per_formula_unit": {"C5H6N": 1}, "dimensions_of_bonding": 1, "is_polar": true, "nearest_neighbours_Å": {"N–H": 1.02, "H–C": 1.08, "H–Cl": 2.44, "Bi–Cl": 2.54}, "neighbours": {"N": "1 H at 1.02 Å and 2 C at 1.34 Å (C–N–C 123°)", "H1": "1 N at 1.02 Å, facing 1 Cl at 2.44 Å (N–H···Cl 164°)", "H2, H3, H4, H5 and H6": "1 C at 1.08 to 1.09 Å", "Bi": "6 Cl at 2.54 to 2.98 Å [BiCl₆ octahedron, uneven bonds, angles 84 to 96°]", "C1, C3 and C5": "1 H at 1.08 to 1.09 Å and 2 C at 1.38 to 1.39 Å (C–C–C 119 to 120°)", "C2 and C4": "1 H at 1.08 Å, 1 N at 1.34 Å and 1 C at 1.38 Å (N–C–C 119°)", "Cl1 and Cl3": "1 H at 2.44 to 2.68 Å (bonded to another atom) and 2 Bi at 2.74 to 2.98 Å (Bi–Cl–Bi 94 to 96°)", "Cl2 and Cl4": "1 Bi at 2.54 to 2.55 Å"}, "lowest_mixture_of_other_formulas": [{"formula": "NH4Cl", "space_group": "P-43m", "share_of_atoms": 0.353, "formation_energy_eV_per_atom": -0.706, "structure_is_from": "the Materials Project"}, {"formula": "C", "share_of_atoms": 0.265}, {"formula": "BiCl3", "space_group": "Cmc2_1", "share_of_atoms": 0.235, "formation_energy_eV_per_atom": -1.23, "structure_is_from": "our own calculations"}, {"formula": "CH4", "space_group": "I-43m", "share_of_atoms": 0.147, "formation_energy_eV_per_atom": -0.258, "structure_is_from": "the Materials Project"}], "energy_above_that_mixture_meV_per_atom": 131}, "measured": ["Measured at 298 K: a = 12.717 Å, b = 12.894 Å, c = 7.274 Å and β = 118.49° (Jóźków et al., Physical Chemistry Chemical Physics, 2001; COD 7204901). The relaxed volume is 2.0% smaller. In the measured cell, the relaxed fractional coordinates put the farthest atom 0.65 Å from its measured place.", "Measured: volume 15.42 Å³/atom (298 K, diffraction)."], "structure": {"cell": {"a": 12.552, "b": 13.019, "c": 7.13, "beta": 118.15}, "sites": [["N", "4a", 0.0233, 0.1662, 0.0009], ["H", "4a", 0.0621, 0.2361, 0.0076], ["H", "4a", 0.0899, 0.0829, 0.5381], ["H", "4a", 0.1804, 0.0916, 0.0551], ["H", "4a", 0.2607, 0.4292, 0.4264], ["H", "4a", 0.3659, 0.2615, 0.4535], ["H", "4a", 0.3746, 0.4076, 0.9662], ["Bi", "4a", 0.4702, 0.0855, 0.9917], ["C", "4a", 0.037, 0.014, 0.5175], ["C", "4a", 0.0888, 0.0807, 0.028], ["C", "4a", 0.353, 0.4283, 0.454], ["C", "4a", 0.4086, 0.3353, 0.4674], ["C", "4a", 0.4174, 0.4814, 0.9776], ["Cl", "4a", 0.1033, 0.4098, 0.9301], ["Cl", "4a", 0.1093, 0.2832, 0.4515], ["Cl", "4a", 0.3275, 0.0729, 0.56], ["Cl", "4a", 0.3263, 0.2183, 0.009]], "relaxed_in": "r²SCAN+rVV10", "before_relaxation": {"source": "a measured one from the Crystallography Open Database", "space_group": "Cc", "cell": {"a": 12.717, "b": 12.894, "c": 7.274, "beta": 118.49}, "sites": [["N", "4a", 0, 0.1694, 0], ["H", "4a", 0.0274, 0.2347, 0.0115], ["H", "4a", 0.0941, 0.0713, 0.5385], ["H", "4a", 0.1566, 0.0962, 0.0497], ["H", "4a", 0.272, 0.4715, 0.3955], ["H", "4a", 0.3243, 0.297, 0.434], ["H", "4a", 0.406, 0.4022, 0.9789], ["Bi", "4a", 0.4642, 0.0854, 0.9858], ["C", "4a", 0.0444, 0.0109, 0.509], ["C", "4a", 0.0763, 0.0888, 0.028], ["C", "4a", 0.353, 0.4517, 0.436], ["C", "4a", 0.3829, 0.3492, 0.456], ["C", "4a", 0.4345, 0.4716, 0.984], ["Cl", "4a", 0.0994, 0.4122, 0.9089], ["Cl", "4a", 0.1038, 0.2879, 0.4703], ["Cl", "4a", 0.3301, 0.0784, 0.5633], ["Cl", "4a", 0.3298, 0.2193, 0.0159]]}}, "notes_on_the_results": {"notes": ["DFT reaches this structure both by itself and after a learned potential has taken the relaxation's first steps. No distortion of lower symmetry was looked for, except any that an order of spins or orbitals brings, so the crystal may be unstable against one.", "Through its 6 Cl, Bi shares edges with 2 Bi. That count leaves out N and C.", "The strongest bonds, judged by their lengths, form chains and separate C₅H₆N groups, and the shortest contact between those is H–Cl at 2.44 Å. Between atoms other than H it is N–Cl at 3.25 Å.", "The formation energy is relative to N₂ molecules, H₂ molecules, rhombohedral Bi, graphite and Cl₂ molecules.", "The relaxed crystal is itself among the listed phases, and the Materials Project or the COD lists a sample in its space group.", "No moments survive from a start with parallel spins.", "The band gap is direct, at the zone-boundary point k = (0, 1, 0). The conduction bands are as low at Γ, to within 0.01 eV. Here k is in the reciprocal axes of the conventional cell."]}, "run_times": {"relaxation_and_ground_state": ["The learned potential PET-MAD, first guess at the structure, which DFT may not use (34 atoms): 24 s on 4 vCPUs (AMD EPYC).", "r²SCAN+rVV10 single point, 2 runs (34 atoms, 18 k-points, spin-polarised): 18 s each on 16 vCPUs (Intel Xeon).", "r²SCAN+rVV10 single point (34 atoms, 12 k-points): 17 s on 4 vCPUs (AMD EPYC).", "r²SCAN+rVV10 relaxation, 4 runs (34 atoms): from 16 s (12 k-points, 4 steps) to 38 s (18 k-points, 12 steps) on 16 vCPUs (AMD EPYC), summing to 1.7 min.", "r²SCAN+rVV10 single point with band energies, 2 runs (34 atoms, 18 k-points): 12 s (bands at 18 k-points) and 23 s (bands at 68 k-points) on 16 vCPUs (AMD EPYC).", "r²SCAN+rVV10+SOC single point with band energies, 2 runs (34 atoms, 12 k-points): 31 s (with a search for the band edges over many further k-points) and 35 s (bands at 11 k-points) on 16 vCPUs (AMD EPYC).", "Together these used 66 vCPU-minutes."]}}